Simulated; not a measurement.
{"formula": "Sc4NiRh", "space_group": "C2/c", "property": "plasma frequency and Fermi velocity", "method": {"name": "r²SCAN", "program": "The DFT code and BoltzTraP2 26.3.1", "known_error": "In our tests on 28 metals, its plasma frequencies missed the measured ones by 13% in the median and were mostly too high, most of all in the magnets Fe and FeSn, at 1.7 and 2.6 times the measured."}, "notes": ["BoltzTraP2 interpolated the bands from 1793 irreducible k-points. The sums over the Fermi surface are at 300 K, without spin–orbit coupling. The plasma frequency is Drude's, unscreened. All electrons are taken to have one mean free path λ, which isn't calculated. Correlations that make electrons heavier are left out."], "structure": {"cell": {"a": 8.235, "b": 12.088, "c": 5.656, "beta": 122.14}, "sites": [["Sc", "8f", 0.1282, 0.1766, 0.0988], ["Sc", "8f", 0.1983, 0.4368, 0.2723], ["Ni", "4e", 0, 1.0008, 0.25], ["Rh", "4e", 0, 0.6418, 0.25]], "relaxed_in": "r²SCAN", "starting_structure": "a calculated one from the Alexandria database"}, "values": {"plasma_frequency_eV": 2.19, "rms_fermi_velocity_1e5_m_per_s": 2.02, "resistivity_times_mean_free_path_1e-16_ohm_m2": 22.8, "lowest_plasma_frequency_eV": 1.58, "highest_plasma_frequency_eV": 2.75, "resistivity_times_mean_free_path_along_best_axis_1e-16_ohm_m2": 15.6, "resistivity_times_mean_free_path_along_worst_axis_1e-16_ohm_m2": 41.1}, "ground_state": {"method": "r²SCAN", "program": "dft", "energy_above_hull_meV_per_atom": 61, "magnetic_order": "none"}, "notes_on_the_results": {"notes": ["The plasma frequency is 2.75 eV at 5° from the normal to the bc plane, 2.07 at 5° from c and 1.58 along b, with a root mean square of 2.19. On their own k-mesh, these sums have 0.89 states per eV and atom at the Fermi level.", "The resistivity times λ is 15.6 × 10⁻¹⁶ Ω m² at 4° from the normal to the bc plane, 23.3 at 4° from c and 41.1 along b, with a harmonic mean of 22.8."]}, "run_times": {"this_property": ["r²SCAN single point with band energies, 8 runs (12 atoms, 192 k-points): from 13 s (bands at 103 k-points) to 72 s (bands at 896 k-points) on 16 vCPUs, summing to 3.7 min.", "BoltzTraP2, band interpolation and Boltzmann transport, 4 runs (12 atoms, 10 bands): from 6 s (666 irreducible k-points) to 16 s (1,793 irreducible k-points) on 4 vCPUs (Intel Xeon), summing to 36 s.", "Together these used 62 vCPU-minutes."]}}